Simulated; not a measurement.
{"step": "Mo(CH2CHCHCH2)3* → Mo(CH2CHCHCH2)2* + CH2CHCHCH2*", "covered_by": "H*, 20 in the cell, or 11.4 a nm²", "face": "Mo(110)", "about": "Part of a network of reactions for the thermal atomic layer deposition of Mo on itself. The slab was cut from the crystal at rev-vdW-DF2's lattice (a = 3.149 Å), and is 6.7 Å thick, with its lowest 50% of atoms held. In rev-vdW-DF2's tests of this slab with Cl, CO and an adatom, a finer k-mesh than the energies' moved an energy of adsorption by up to 0.03 eV (1.5%), a wider cell (where the site was the same) by 0.02 eV (0.8%), and more held layers by 0.02 eV (0.9%), where the percentages are of those energies' mean size. ", "method": "Plane-wave PAW DFT in our DFT code. rev-vdW-DF2 made the structures and vibrations, from starts that learned potentials proposed, and r²SCAN+rVV10, optB88-vdW and RPBE are single points on those structures. optB88-vdW is close kin to rev-vdW-DF2, so their agreement shows little. RPBE has no dispersion, so it binds large fragments too weakly, to the slab and to each other. A star marks what is adsorbed. Energies are electronic, with no zero-point energy unless they say so. PET-MAD ran with D3 dispersion. The slab is Mo100, with its lowest 50 atoms held, in a cell of 1.75 nm² by 25 Å, with a dipole correction. Its k-mesh is 2×2 shifted for structures and 3×3 for energies, which are extrapolated from a Gaussian smearing of 0.2 eV. Each energy had a search for lower electronic states. rev-vdW-DF2's also tested for a magnet, and the other methods have spin only where it found one. In a bond or a structure the slab's atoms are marked (s) and the layer's (l), and z is from the slab's highest atom under the layer alone. Atoms count as bonded within 1.22 times the sum of their covalent radii plus 0.1 Å, and hollows of different stacking aren't told apart. Wavenumbers are with the slab held still, so by the reduced mass the stretch of a bond to one of its atoms is too low, by up to about half where that atom is much the lighter. The layer is held still too, so the stretch of a heavy atom's bond to one of its light atoms can be several times too low. The layer's copies are spectators, and whatever the equation names is added to them. Every structure has that same count, which stay whole on the slab but are arranged anew, and its energy is taken against the layer alone, as its own search arranged it, which needn't be the lowest way. What is added can squeeze the spectators into the rest of a small cell, which can cost more than on a wide face at this coverage. Only a metal atom that is added, bare or in a complex, may bond to spectators, and not if one of its ligands is their like. Any other bond to one counts as another species, and so as another step. Whether such a layer would form, or last at a process's temperature, isn't tested here. Each reactant and product is at its lowest found, in a cell of its own with the whole layer. But Mo(CH2CHCHCH2)3* was sought by landing the free molecule, so a lower form may lie behind a barrier. A path may pass through such a form, and the values still count from the given one.", "the_layer_alone_in_rev-vdW-DF2": {"copies_by_their_bonds": {"H to 3 Mo": 20}}, "search": "The learned potential PET-MAD began 32 scans, tried tops in 32 further arrangements of the spectators, and refined the lowest. Another search began from a low pose of Mo(CH2CHCHCH2)3* that DFT had relaxed. DFT tried only the lowest few paths, and a lower one may exist. Moves between sites, of the spectators too, are taken to be faster than the step.", "known_errors": ["Against 15 barriers of small molecules on Ru, Rh, Ir and NiAl, derived from measurements (three are those of functionals that match molecular beams, one of them RPBE), the mean absolute error was 0.41 eV (46% of the mean size) in rev-vdW-DF2, 0.50 (55%) in r²SCAN+rVV10, 0.35 (39%) in optB88-vdW and 0.16 (18%) in RPBE. On average rev-vdW-DF2 put the 7 from the gas 0.56 eV (77%) too low, the 5 splittings on the surface 0.29 eV (31%) too low and the 3 recombinations 0.28 eV (22%) too high. In rev-vdW-DF2, 29 differences between them of over 0.2 eV (0.87 on average) were 58% off, and 86% had the right sign. So rev-vdW-DF2 missed our pass mark (0.2 eV and 25%, with differences under 50% off and 85% right in sign). RPBE met it. Trends between faces are barely tested. No measured case had a halogen, a precursor or a large ligand, or was on Mo or a silicide.", "In all 26 whole reactions that were checked against tabulated enthalpies (of metal halides, carbonyls and RuO₄), all four methods put the way from the gaseous precursor to the film too far uphill, by a mean 1.6 to 1.9 eV a molecule (47% to 57% of the mean size). Their spread doesn't show this error, and how it's shared among the steps is unknown.", "That check is of clean faces. Among spectators only two values were checked, water's binding among O on Ru and CO's barrier to burning among O on Rh (with 0.44 of a layer, against the measured 0.5), and the mean absolute error was 0.18 eV (20% of the mean size) in rev-vdW-DF2, 0.33 (37%) in r²SCAN+rVV10, 0.18 (21%) in optB88-vdW and 0.27 (30%) in RPBE. These are too few for a pass.", "A lower arrangement may exist. A fragment that is no step's reactant has seldom had such a start.", "Of 161 random states and tops on covered faces, a search twice as long from another seed found one lower by over 0.1 eV for 29 (18%), by 1.12 eV at most, and only a higher one for 25. It found one for 1 of the 2 that had none.", "In 14 random cases with no spin in the narrower cells, VASP's r²SCAN+rVV10 gave the saddles' heights over their two ends within 0.008 eV of this program's on average (1.0% of their mean size), and 0.04 eV at worst."], "outcome": "On the lowest proposed path DFT found no saddle, and its start relaxed straight to the products. The top is no stationary point: DFT relaxed it with its reacting coordinates held where PET-MAD's path was highest, and with springs on any other bond within the adsorbate that was about to part.", "top_above_the_reactants_eV": {"covered": {"rev-vdW-DF2": 0.39, "r²SCAN+rVV10": 0.45, "optB88-vdW": 0.21, "RPBE": 0.11, "range": "0.34 eV, 117% of their mean size (0.24 eV without RPBE)"}, "clean": {"rev-vdW-DF2": 0.88, "r²SCAN+rVV10": 0.94, "optB88-vdW": 0.84, "RPBE": 0.78}}, "top_above_the_free_molecule_eV": {"covered": {"rev-vdW-DF2": -2.8, "r²SCAN+rVV10": -3.29, "optB88-vdW": -2.51, "RPBE": 0.23, "range": "3.52 eV, 159% of their mean size (0.78 eV without RPBE)", "signs": "differ, but only by RPBE's"}, "clean": {"rev-vdW-DF2": -6.06, "r²SCAN+rVV10": -6.78, "optB88-vdW": -5.54, "RPBE": -2.87}}, "entrance": "PET-MAD pressed the molecule through the layer onto the slab and lifted it off in several ways, and DFT relaxed only the highest point of the lowest one or two, with the height of its centre held and springs that keep its bonds from stretching far, which can raise it. A point whose layer then moved by over 0.8 Å is passed over, so the easiest way in may be lower. It lay 2.2 Å from the slab, and at -0.71 eV against the free molecule in rev-vdW-DF2. So no clear barrier over the gas was seen, but the potential may hide one further in.", "rates": {"about": "By transition-state theory, at kT/h over the highest in free energy of the top and the two sides, with no tunnelling, diffusion or count of equivalent paths. Where two fragments meet, a constant is per site, and is to be multiplied by both coverages. The adsorbate's atoms vibrate harmonically on a rigid slab, with imaginary modes and those under 50 cm⁻¹ raised to that, which understates the entropy of what is loosely bound. They leave out the layer's own vibrations and the entropy of its arrangements. The products apart have no energy here, so no rise to them is counted.", "°C": [200, 300, 400], "forward": {"rev-vdW-DF2_zero_point_change_to_the_top_eV": 0.01, "rev-vdW-DF2_prefactor_over_the_top_at_300_°C_per_s": "2.6e+13", "log10_rate_constant_per_s": {"rev-vdW-DF2": [9.1, 9.9, 10.5], "r²SCAN+rVV10": [8.5, 9.4, 10.1], "optB88-vdW": [11.0, 11.5, 11.8], "RPBE": [12.1, 12.4, 12.6], "range": [3.6, 3.0, 2.5], "range_without_RPBE": [2.5, 2.1, 1.7]}}, "from_the_gas": {"about": "Of an ideal gas that is trapped at every collision, and then either leaves or takes this step, on 15 sites a nm². It assumes a free way to where the path begins, which may be a ready hole in the layer, so the real chance may be orders of magnitude lower.", "collisions_per_site_and_s_at_10_Pa": [5000.0, 4600.0, 4200.0], "log10_chance_per_collision_if_the_way_in_is_free": {"rev-vdW-DF2": [0.0, 0.0, 0.0], "r²SCAN+rVV10": [0.0, 0.0, 0.0], "optB88-vdW": [0.0, 0.0, 0.0], "RPBE": [-6.4, -6.2, -6.1], "range": [6.4, 6.2, 6.1], "range_without_RPBE": [0.0, 0.0, 0.0]}}}, "in_rev-vdW-DF2": {"apart": {"Mo(CH2CHCHCH2)3*": "Mo to 4 Mo; C to 2 Mo (×2); H to 1 Mo (×3); C to 1 Mo (×5); C to 3 Mo (×3)"}, "along_the_path": {"top": {"eV_against_the_top_on_the_structures_mesh": 0.0, "parting_Mo1–C9_Å": 2.74, "bonded": "Mo to 4 Mo; C to 2 Mo (×2); C to 1 Mo (×4); C to 3 Mo (×2); H to 1 Mo; Mo to a spectator's H"}, "after": {"eV_against_the_top_on_the_structures_mesh": -0.29, "parting_Mo1–C9_Å": 4.12, "bonded": "Mo to 4 Mo; C to 3 Mo (×3); H to 1 Mo (×2); C to 1 Mo (×4); C to 2 Mo; Mo to a spectator's H"}}, "at_the_top": {"bonds_to_the_slab_Å": {"Mo1–Mo(s)": [2.48, 2.67, 2.89, 3.13], "C2–Mo(s)": [2.37, 2.46], "C5–Mo(s)": [2.4], "C12–Mo(s)": [2.33, 2.37, 2.48], "H13–Mo(s)": [2.12], "C15–Mo(s)": [2.41], "C22–Mo(s)": [2.59], "C25–Mo(s)": [2.54, 2.55], "C27–Mo(s)": [2.22], "C29–Mo(s)": [2.29, 2.51, 2.65]}, "own_bonds_Å": {"C2–C5": 1.47, "C5–C7": 1.42, "C7–C9": 1.39, "Mo1–C15": 2.43, "C12–C15": 1.51, "Mo1–C17": 2.22, "C15–C17": 1.45, "Mo1–C19": 2.36, "C17–C19": 1.41, "Mo1–C22": 2.28, "C22–C25": 1.48, "C25–C27": 1.43, "C27–C29": 1.45}, "bader_charge_e": -1.62, "bader_charges_e": {"Mo1": 0.75, "C2": -0.35, "C5": -0.14, "C7": -0.01, "C9": -0.17, "C12": -0.44, "C15": -0.22, "C17": -0.15, "C19": -0.2, "C22": -0.29, "C25": -0.21, "C27": -0.15, "C29": -0.36}, "work_function_eV": {"the_layer_alone": 4.84, "with_it": 3.9}, "wavenumbers_cm-1": "42i 89 95 105 144 149 160 166 191 198 205 221 259 260 270 274 293 305 323 331 345 369 375 389 390 457 500 504 541 567 605 613 632 651 654 691 758 784 786 821 830 840 858 891 913 949 953 959 974 980 1014 1033 1050 1064 1099 1103 1114 1127 1139 1197 1201 1224 1226 1242 1286 1290 1325 1332 1343 1356 1368 1392 1405 1460 1490 2570 2673 2795 2810 2816 2828 2888 2891 2994 3001 3004 3023 3023 3034 3052 3060 3110 3127", "to_the_nearest_spectators_Å": ["Mo1–H(l) 1.99", "H21–H(l) 1.93", "H3–H(l) 2.18"], "structure_Å": "Mo1 0.00 0.00 2.04; C2 -2.49 -5.24 2.00; H3 -1.64 -5.90 2.30; H4 -3.44 -5.73 2.29; C5 -2.38 -3.87 2.53; H6 -3.31 -3.41 2.89; C7 -1.18 -3.27 2.99; H8 -0.25 -3.83 2.83; C9 -1.07 -2.01 3.57; H10 -1.98 -1.48 3.84; H11 -0.19 -1.82 4.19; C12 2.75 2.23 1.80; H13 2.97 3.31 2.07; H14 3.60 1.65 2.24; C15 1.46 1.89 2.51; H16 0.87 2.79 2.72; C17 1.38 0.88 3.55; H18 0.79 1.13 4.44; C19 1.92 -0.41 3.37; H20 1.79 -1.14 4.16; H21 2.79 -0.57 2.74; C22 -1.58 1.54 2.63; H23 -0.97 2.31 3.12; H24 -1.84 0.73 3.35; C25 -2.81 2.16 2.10; H26 -2.80 3.26 2.15; C27 -4.11 1.58 2.29; H28 -4.21 0.66 2.86; C29 -5.29 2.32 1.88; H30 -5.26 3.42 2.11; H31 -6.25 1.92 2.26; Mo(s) -1.49 1.46 0.04; Mo(s) -0.60 -1.16 -0.06; Mo(s) 1.26 1.41 0.15; Mo(s) 2.08 -1.13 0.00; Mo(s) -1.47 -6.26 0.00; Mo(s) -2.41 -3.77 0.14; Mo(s) 3.95 1.43 -0.03; Mo(s) 3.02 3.97 0.06; Mo(s) -4.18 1.43 0.08; Mo(s) -5.15 3.98 0.00; Mo(s) -6.93 1.46 -0.02; H(l) -1.74 -0.66 1.34; H(l) 3.61 -0.24 1.02; H(l) 0.05 -5.35 1.04"}}, "notes": ["In RPBE the reactant lies above the free molecule at this structure, so barriers and rates from that state mean little there."], "doubts": ["Some of these results are doubtful; see the notes after them."], "notes_on_the_results": {"doubts": ["In rev-vdW-DF2 1 of 7 starts of Mo(CH2CHCHCH2)3* on the clean face didn't stay as they were. The lowest of those became Mo(CH2CHCHCH2)2(CH2CHCHCH)* + H*, 3.44 eV above the given state, which may be short-lived.", "Another path has a saddle in rev-vdW-DF2, at +0.28 eV from this top."]}, "run_times": ["a search for a fragment's layers with the learned potential PET-MAD (142 atoms): 2,122 s on 16 vCPUs (AMD EPYC).", "anneals by molecular dynamics, and relaxations with a learned potential, and not DFT (120 atoms): 104 s on one shared H100.", "relaxations with a learned potential, and not DFT (120 atoms): 1 s on one shared H100.", "rev-vdW-DF2 relaxation of a slab in our DFT code, 4 runs (120 atoms): 72 to 83 s each on 16 vCPUs (AMD EPYC).", "rev-vdW-DF2 single point on a slab in our DFT code, with a search for lower electronic states, 4 runs (120 to 151 atoms): 46 to 1,692 s each on 16 vCPUs (AMD EPYC, AMD EPYC 9755).", "a search for a fragment's poses with the learned potential PET-MAD (131 atoms): 1,728 s on 16 vCPUs (Intel Xeon).", "a search for a step's saddles with the learned potential PET-MAD, 4 runs (131 to 151 atoms): 2,707 to 4,862 s each on 16 vCPUs (AMD EPYC, AMD EPYC 9755, Intel Xeon).", "a search for a fragment's poses among spectators with the learned potential PET-MAD (151 atoms): 2,102 s on 16 vCPUs (Intel Xeon).", "rev-vdW-DF2 search for a saddle and its ends in our DFT code, with the learned potential PET-MAD choosing the steps, 3 runs (151 atoms): 1,770 to 5,844 s each on 16 vCPUs (AMD EPYC, AMD EPYC 9755, Intel Xeon).", "r²SCAN+rVV10 single point on a slab in our DFT code, with a search for lower electronic states, 2 runs (120 to 151 atoms): 276 to 907 s each on 16 vCPUs (AMD EPYC, AMD EPYC 9755).", "optB88-vdW single point on a slab in our DFT code, with a search for lower electronic states, 2 runs (120 to 151 atoms): 72 to 381 s each on 16 vCPUs (AMD EPYC, AMD EPYC 9755).", "RPBE single point on a slab in our DFT code, with a search for lower electronic states, 2 runs (120 to 151 atoms): 81 to 217 s each on 16 vCPUs (AMD EPYC, AMD EPYC 9755).", "rev-vdW-DF2 force constants of an adsorbate by finite differences in our DFT code, 6 runs (151 atoms): 2,486 to 2,926 s each on 16 vCPUs (AMD EPYC 9755, Intel Xeon Platinum 8488C)."]}